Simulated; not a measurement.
{"formula": "Rb2PtAs2", "space_group": "Cmcm", "property": "band gap", "method": {"name": "HSE06, without phonons or spin–orbit coupling, but for the values that name the coupling", "program": "dft", "known_error": "In our tests on nine compounds of Pd, Pt or Ir without moments, none an oxide, fluoride or chloride, HSE06 missed the measured gap by 0.3 eV on average, either way."}, "notes": ["HSE06's band edges were sought on its k-mesh, at points where the ground state's bands lie at or near their edges, and where its own levels pointed to a narrower gap. So a place that symmetry doesn't fix is usually taken from those bands, and is only rough.", "The change that spin–orbit coupling makes to the gap is from HSE06 made self-consistent with it.", "Coordinates of k are in the reciprocal axes of the conventional cell."], "structure": {"cell": {"a": 6.592, "b": 14.595, "c": 6.214}, "sites": [["Rb", "4c", 0, 0.2048, 0.25], ["Rb", "4c", 0, 0.5848, 0.25], ["Pt", "4a", 0, 0, 0], ["As", "8g", 0.1837, 0.8937, 0.25]], "relaxed_in": "r²SCAN+rVV10", "starting_structure": "a calculated one from the Materials Project"}, "values": {"band_gap_eV": 1.18, "gap_type": "indirect, but nearly direct", "valence_top_at": "Γ", "conduction_bottom_at": "near k = (0.5, 0, 0)", "least_direct_gap_eV": 1.2, "least_direct_gap_at": "near k = (0.5, 0, 0)", "band_gap_with_spin_orbit_eV": 1.15, "least_direct_gap_with_spin_orbit_eV": 1.17}, "ground_state": {"method": "r²SCAN+rVV10", "program": "dft", "energy_above_hull_meV_per_atom": 0, "band_gap_eV": 0.58, "band_gap_with_spin_orbit_eV": 0.57, "magnetic_order": "none"}, "notes_on_the_results": {"notes": ["The remaining notes are on the crystal's structure and ground state.", "An estimate puts this formula's other structure higher. It rests on a stored DFT result in the DFT code's r²SCAN, shifted by a fit to the scale of the DFT code's r²SCAN+rVV10. Only the shift depends on a structure that a learned potential relaxed."]}, "run_times": {"this_property": ["HSE06 single point with band energies, 2 runs (10 atoms): 17 s (3×3×3 k-mesh, bands at 1 k-point) and 34 s (48 k-points, bands at 2 k-points) on 16 vCPUs (AMD EPYC).", "HSE06+SOC single point with band energies (10 atoms, 3×3×3 k-mesh, bands at 1 k-point): 72 s on 32 vCPUs (AMD EPYC).", "Together these used 52 vCPU-minutes."]}}